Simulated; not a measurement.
{"formula": "C18H20N6O10", "space_group": "C2", "property": "Bader charges", "method": {"name": "r²SCAN+rVV10, with Bader's analysis of the density", "program": "our DFT code", "known_error": "In our tests on over 100 crystals, our DFT code's and VASP's mean charges of an element differed by 0.01 e in the median, and by about 0.3 e at most, in perchlorates, where our DFT code's match a calculation with all the electrons."}, "notes": ["Sites are numbered by element in the order of the structure's list, and are given only where an element's atoms differ by 0.05 e or more.", "A Bader charge is not an oxidation state: in a salt it's usually smaller, and in an alloy it also counts how the atoms share the space.", "Our own script averages the atoms' charges, and gives any maximum of the density on a bond between two like atoms of a non-metal or metalloid to those atoms.", "The remaining notes are on the crystal's structure and ground state.", "In a crystal of molecules, the gap in r²SCAN+rVV10 was typically 35 to 45% narrower than by G₀W₀ in our tests."], "structure": {"cell": {"a": 15.534, "b": 4.926, "c": 14.361, "beta": 116.45}, "sites": [["C", "4c", 0.0148, 0, 0.0597], ["C", "4c", 0.0224, 0.7002, 0.7391], ["C", "4c", 0.0288, 0.096, 0.6423], ["C", "4c", 0.0688, 0.1378, 0.3921], ["C", "4c", 0.0751, 0.7371, 0.2961], ["C", "4c", 0.0757, 0.8803, 0.7096], ["C", "4c", 0.1188, 0.9597, 0.3591], ["C", "4c", 0.122, 0.9521, 0.1144], ["C", "4c", 0.179, 0.8578, 0.7486], ["H", "4c", 0.0184, 0.8195, 0.9251], ["H", "4c", 0.0577, 0.5324, 0.7906], ["H", "4c", 0.0703, 0.2331, 0.619], ["H", "4c", 0.0783, 0.2493, 0.9273], ["H", "4c", 0.106, 0.3044, 0.4432], ["H", "4c", 0.1171, 0.5997, 0.2741], ["H", "4c", 0.1452, 0.361, 0.1472], ["H", "4c", 0.2094, 0.3451, 0.893], ["H", "4c", 0.2155, 1.023, 0.7303], ["H", "4c", 0.2378, 0.124, 0.9777], ["O", "4c", 0.0087, 0.2417, 0.9057], ["O", "4c", 0.1562, 0.7269, 0.1143], ["O", "4c", 0.1994, 0.2892, 0.9527], ["O", "4c", 0.2328, 0.3309, 0.6259], ["O", "4c", 0.2463, 0.7317, 0.5723], ["N", "4c", 0.1764, 0.1727, 0.1586], ["N", "4c", 0.2201, 1.0104, 0.3895], ["N", "4c", 0.226, 0.6541, 0.8039]], "relaxed_in": "r²SCAN+rVV10", "starting_structure": "a measured one from the Crystallography Open Database"}, "values": {"mean_charges_e": {"C": 0.33, "H": 0.3, "O": -0.94, "N": -0.44}, "charges_of_unlike_sites_e": {"C1": 0.57, "C2": 0.0, "C3": -0.02, "C4": 0.02, "C5": 0.01, "C6": 0.0, "C7": 0.23, "C8": 1.51, "C9": 0.67, "H1": 0.08, "H2": 0.09, "H3": 0.09, "H4": 0.63, "H5": 0.12, "H6": 0.11, "H7": 0.52, "H8": 0.62, "H9": 0.13, "H10": 0.62, "O1": -1.2, "O2": -1.25, "O3": -1.24, "O4": -0.5, "O5": -0.49, "N1": -0.9, "N2": 0.36, "N3": -0.8}, "mean_basin_volumes_Å3": {"C": 9.2, "H": 4.2, "O": 16.4, "N": 10.6}}, "ground_state": {"method": "r²SCAN+rVV10", "program": "our DFT code", "energy_above_hull_meV_per_atom": 353, "magnetic_order": "none"}, "notes_on_the_results": {"notes": ["The basins leave out 3% of the cell, where the density is under 0.001 electrons per bohr³.", "The remaining notes are on the crystal's structure and ground state.", "Its volume ends 9% smaller and its cell's c ends 6% shorter than in the measured structure from which it began. The calculation leaves out thermal and zero-point expansion."]}, "run_times": {"this_property": ["Our DFT code, r²SCAN+rVV10 single point with Bader charges (54 atoms, 120 k-points): 59 s on 16 vCPUs (Intel Xeon)."]}}